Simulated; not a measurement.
{"property": "adsorption energy", "adsorbate": "SnCl4", "adsorbate_name": "tin tetrachloride", "adsorbate_formula": "Cl4Sn", "surface": "a free monolayer of MoS₂", "series": ["Adsorption of the compounds MCl4 on a free monolayer of MoS₂, changing the central atom M"], "definition": "The energy of the slab with one adsorbate, less those of the relaxed clean slab and the free adsorbate, so that a negative one means binding. It has no zero-point, thermal or spin–orbit term.", "method": "Plane-wave PAW DFT, with a dipole correction and Gaussian smearing of 0.01 eV, extrapolated to none. r²SCAN+rVV10 relaxed the slabs at a cutoff of 570 eV with a shifted 2×2 mesh. rev-vdW-DF2, RPBE-D3, HSE06-D3 and ωB97M-V are self-consistent single points on those structures, at 510 eV (570 for ωB97M-V). D3 is the dftd3 library's, with zero damping for RPBE and Becke–Johnson damping for HSE06. The free adsorbate is in a box, at Γ. The DFT code's cutoffs are the middle of a smooth edge, and its single points have its search for lower electronic states. The slab's runs have no spin, and that with the adsorbate was tested for a magnetic state.", "slab": "The sheet has the bulk crystal's lattice, and one atom is held so that it can't drift. Its cell has 32 S and 16 Mo, and one adsorbate on one side, which is 0.72 per nm².", "search": "The learned potential PET-MAD with D3 and another learned potential proposed poses from 208 starts and 48 further moves. DFT took a few steps in 8 trials, and went on to relax 4. The search was for the whole molecule, and didn't look for its reactions, whose products may lie much lower. Starts were put in contact, so a barrier may lie between the gas and a structure here.", "known_errors": "Against 9 measured energies of hydrocarbons, N₂ and CO on graphite or graphene, r²SCAN+rVV10 passed our check. It missed them by 0.01 eV on average (3% of their mean), and changes between like cases by 0.02 eV (7%). The other methods' errors in the energies were 6% in rev-vdW-DF2 and 6% in RPBE-D3. None of those adsorbates had Cl or Sn, so this case counts as unchecked. In 76 adsorptions of molecules on silicon and, less often, its oxide and nitride, mostly weak ones, the mean differences from our values corrected to CCSD(T) were 8% (0.05 eV) for r²SCAN+rVV10, 10% for rev-vdW-DF2, 12% for ωB97M-V, 15% for RPBE-D3 and 17% for HSE06-D3. In 70 random cases, two searches that were at least as thorough as this one differed by over 0.05 eV in five (by up to 1.2 eV, or about 50%), and in a sixth only one of them found a minimum with the molecule whole. So a lower structure is missed in a few per cent or more. In 25 cases, 1.3 to 2 times the area moved the energy by 0.02 eV on average (1%), and 0.19 at most. In 27 cases on nine crystalline faces, a slab half as thick again moved it by 0.01 eV on average (1%) and 0.08 at most, but on rutile TiO₂(110) the thickness moved it by up to 0.3 eV (12%).", "adsorption_energy_eV": {"r²SCAN+rVV10": -0.42, "rev-vdW-DF2": -0.41, "RPBE-D3": -0.47, "HSE06-D3": -0.7, "ωB97M-V": -0.52}, "agreement": "The 5 functionals agree on the sign. They span 0.29 eV, or 69% of r²SCAN+rVV10's value.", "in_r²SCAN+rVV10": {"geometry": {"about": "A bond here is a distance within 0.4 Å of the sum of two covalent radii, or 0.3 Å with H.", "binding": "No atom of it is within bonding distance of the surface, and it has no ordinary hydrogen bond.", "pair_that_comes_nearest_to_a_bond_ang": {"adsorbate Cl to surface S": 3.58}, "height_of_its_lowest_Cl_over_the_outermost_S_ang": 3.24, "its_most_changed_bonds_free_and_adsorbed_ang": {"Sn–Cl": [[2.295, 2.297], [2.295, 2.297], [2.295, 2.297], [2.295, 2.296]]}, "largest_move_in_the_slab_but_for_H_ang": {"S": 0.01}, "shortest_distance_to_its_periodic_images_ang": 8.93}, "parts_of_the_energy_eV": {"straining_the_slab": 0.0, "straining_the_adsorbate": 0.0, "joining_the_two_in_those_shapes": -0.42}, "rVV10's_term_within_the_whole_eV": -0.33, "bader_charges_e": {"net_on_the_adsorbate's_atoms": -0.01}, "dipole_of_the_free_adsorbate_debye": 0.0, "shift_of_the_vacuum_level_on_adsorption_eV": -0.01, "vibrations": {"about": "Harmonic and unscaled. The slab is fixed. Modes against the surface are rough, and those under 100 cm⁻¹ aren't listed.", "free_per_cm": [398, 396, 396, 359, 123, 122, 122], "adsorbed_per_cm": [397, 393, 392, 356, 122, 121, 121], "change_of_zero_point_energy_on_adsorption_eV": 0.01}, "structure": {"about": "In Å, from the slab's nearest atom, with z along the outward normal.", "cell_ang": [[12.693, 0.0, 0.0], [-6.346, 10.992, 0.0], [0.0, 0.0, 24.0]], "adsorbate": ["Sn -3.17 1.84 4.00", "Cl -3.19 4.01 3.25", "Cl -3.17 1.84 6.30", "Cl -5.05 0.74 3.25", "Cl -1.29 0.77 3.25"], "nearest_atoms_of_the_slab": ["S 0.00 0.00 0.00", "S -3.18 5.50 0.00", "S -6.35 0.00 0.00", "S -1.59 2.75 0.01", "S -3.18 0.00 0.01", "S -4.76 2.75 0.01", "S 1.58 2.75 0.01", "S -6.35 5.50 0.01", "S -4.76 -2.75 0.01", "S 0.00 5.50 0.01"]}}, "orbital_levels_from_the_vacuum_eV": {"about": "A thin slab's edges differ from a thick crystal's, and may be those of either face. An empty level within 1.2 eV of the vacuum is left out.", "r²SCAN+rVV10": {"clean_slab_over_the_whole_zone": {"highest_filled": -6.16, "lowest_empty": -4.4}, "free_adsorbate": {"highest_filled": -8.68, "lowest_empty": -3.93}, "clean_slab_on_the_mesh": {"highest_filled": -6.19, "lowest_empty": -4.34}, "with_the_adsorbate_on_the_mesh": {"highest_filled": -6.17, "lowest_empty": -4.33, "shares_of_those_on_the_adsorbate": [0.01, 0.0]}}, "HSE06": {"clean_slab_over_the_whole_zone": {"highest_filled": -6.38, "lowest_empty": -4.23}, "free_adsorbate": {"highest_filled": -9.37, "lowest_empty": -3.65}, "clean_slab_on_the_mesh": {"highest_filled": -6.44, "lowest_empty": -4.16}, "with_the_adsorbate_on_the_mesh": {"highest_filled": -6.44, "lowest_empty": -4.17, "shares_of_those_on_the_adsorbate": [0.0, 0.0]}}}, "runs_below": "They are those on the slab with its adsorbate, and any that ran out of memory. The references' had like inputs, and are left out with their warnings. The first steps were stopped after six on purpose, which the DFT code can call a failure.", "run_times": ["relaxations with a learned potential, and not DFT (53 atoms): 10 s on one shared H100.", "search for poses with the learned potential PET-MAD-S 1.6.0 and D3 (53 atoms): 436 s on 16 vCPUs (AMD EPYC).", "r²SCAN+rVV10 first steps from several poses in the DFT code, 2 runs (53 atoms): 362 to 523 s each on 8 vCPUs (AMD EPYC, Intel Xeon).", "r²SCAN+rVV10 relaxation, 3 runs (53 atoms): 36 to 77 s each on 8 vCPUs (AMD EPYC, Intel Xeon).", "r²SCAN+rVV10 forces at displaced structures, for vibrations, in the DFT code (53 atoms): 1,624 s on 8 vCPUs (Intel Xeon).", "r²SCAN+rVV10 single point, 2 runs (53 atoms): 456 to 638 s each on 8 vCPUs (AMD EPYC).", "rev-vdW-DF2 and RPBE single points (53 atoms): 115 s on 8 vCPUs (Intel Xeon).", "HSE06 single point (53 atoms): 849 s on 8 vCPUs (Intel Xeon).", "run in the DFT code that needed more memory: 1,638 s on 8 vCPUs (AMD EPYC).", "ωB97M-V single point (53 atoms): 1,639 s on 16 vCPUs (AMD EPYC)."]}